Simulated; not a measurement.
{"formula": "BaAg2O2", "space_group": "I4_1/amd", "property": "point defect", "of": {"defect": "interstitial H"}, "method": {"name": "r²SCAN supercell at one k-point, searched from several starting structures in PBEsol, corrected for its size, and set against HSE06's band edges", "program": "VASP 6.6.1, with our DFT code for the band edges and the permittivity, and pydefect 0.10.1 for the correction"}, "notes": ["Charges from +1 to −1 were calculated, in a supercell of 50 atoms whose images lie 10.7 Å apart. There, at one mean-value k-point, away from Γ, VASP relaxed eleven defect structures with PBEsol, and then, with r²SCAN, the best at each charge that the defect held. A relaxation stops, often at its first step in the second functional, once it is predicted to gain under 4 meV more in the first or 8 meV in the second, and that gain is counted. One that runs out of steps may have up to 50 meV left. The size correction (after Kumagai and Oba) uses a static permittivity of 10.4 to 19.9 by axis.", "Steam and hydrogen's other gaseous compounds are counted only as solids at 0 K, so in a crystal that hydrogen reduces easily the true formation energy is higher.", "Only its likeliest places were calculated, so a lower one may have been missed. Only the nearest neighbours are listed, so longer bonds may be left out. HSE06 often makes so wide a gap too narrow, by a few tenths of an eV or, in the widest, by over 2 eV, so levels may lie further from one edge or both than is given, and one just inside the true gap may be missed. The edges' error also passes into the formation energies of charged states, and of those with a shallow or localised carrier.", "The remaining notes are on the crystal's structure and ground state.", "r²SCAN puts Cu's and Ag's filled d levels too high, so such a compound's gap is typically 0.8 to 1.5 eV too narrow, and can close."], "caution": "Some of these results are doubtful; see the notes after them.", "structure": {"origin_choice": 2, "cell": {"a": 5.856, "c": 10.813}, "sites": [["Ag", "8c", 0, 0, 0], ["Ba", "4b", 0, 0.25, 0.375], ["O", "8e", 0, 0.25, 0.1363]], "relaxed_in": "r²SCAN", "starting_structure": "a calculated one from the Materials Project"}, "values": {"host_band_gap_eV": 3.06, "stable_charges": [1, -1], "further_charges_may_be_stable": true, "transition_levels": [{"charges": "+1/-1", "above_valence_band_eV": 2.27, "below_conduction_band_eV": 0.79}], "formation_energy_with_fermi_level_at_valence_band_top_eV": {"+1": 0.14, "-1": 4.68}, "formation_energy_with_fermi_level_in_mid_gap_eV": 1.67, "growth_for_these_energies": {"chemical_potentials_from_elements_at_0_K_eV": {"H": -1.61}, "in_equilibrium_with": ["the phases into which the crystal would decompose, in its place", "elemental Ag", "solid BaAgO₂ from the Materials Project", "solid Ba₂AgO₃ (structure by analogy)", "solid Ba(OH)₂ from the Materials Project"]}}, "ground_state": {"method": "r²SCAN", "program": "our DFT code", "energy_above_hull_meV_per_atom": 17, "magnetic_order": "none"}, "notes_on_the_results": {"notes": ["Aligned by the mean electrostatic potential, HSE06's valence-band top lies 0.65 eV below r²SCAN's, and its conduction-band bottom 0.27 eV above r²SCAN's, whose gap is 2.13 eV with the supercell's settings. Unless it is said below, a deep level stays put while those edges move, so its depth changes by that edge's shift.", "The level (+1/−1) is where those two charges cross, but the charge 0 may be stable between them, since the search for a trapped electron found only one that has at most a quarter of its orbital on any one atom, and whose depth this method can't give. Such a carrier can still be a small polaron that one atom shares with its neighbours. By r²SCAN or r²SCAN+rVV10, with the self-interaction taken out, most that we examined had over two thirds of their orbital on seven atoms. The charge of −1 may not be stable at all, since the state at a charge of 0 may lie lower.", "At a charge of +1, it has 1 O at 0.98 Å, and one Ag atom has moved 1.1 Å away from it. At a charge of −1, it has 1 O at 1.00 Å, and 2 Ag atoms have moved 0.7 to 0.8 Å off their sites.", "By these energies the crystal can't form from O₂ at 1000 K and 1 bar (−1.10 eV for O), so, of the growths that its competing phases allow, the one that needs the least of that gas is taken, whether or not it is the best. These energies put the crystal 17 meV per atom above its competing phases of other formulas, which is within the functional's error, so it is taken as level with them, which narrows the chemical potentials' range or fixes them. From H₂ gas at 1000 K and 1 bar, whatever else that would form, H⁺ costs −0.76 eV with the Fermi level at the valence-band top.", "In r²SCAN the lowest state at a charge of −1 came from the proton's own structure, and lies 0.56 eV below the best from the other starting structures. From +1 to that state the H stays bonded to O, and one Ag–O bond lengthens from 2.11 to 2.95 Å.", "These further numbers aren't settled. A state at a charge of 0 isn't counted, since a carrier might trap itself more deeply. If it is counted, then by r²SCAN's own states, at +1, 0 and −1, the metastable (+1/0) lies 0.65 eV below the conduction-band bottom. At a charge of 0 the search for a trapped electron found one that is bound by 0.87 eV, but only 22% of it lies on its leading atom. The distortion that traps the electron costs 0.57 eV, so that its light would peak at 1.61 eV.", "H is bonded at −1 as it is at +1, so it isn't a hydride there, and the two electrons are on the host."], "on_the_method": {"known_error": "This sort of defect wasn't checked systematically, but donors' levels deeper than 0.1 eV were 0.4 eV from measured ones on average, and anion vacancies' 0.6 eV; formation energies were 0.5 eV off for Schottky and Frenkel pairs, nearly all in halides, and a like calculation of neutral oxygen vacancies was 0.8 eV off."}}, "run_times": {"this_property": ["Our DFT code, r²SCAN single point (10 atoms, 75 k-points): 5 s on 4 vCPUs (Intel Xeon Platinum 8488C).", "Our DFT code, HSE06 single point (10 atoms, 75 k-points): 20 s on 16 vCPUs (AMD EPYC).", "Our DFT code, r²SCAN single point with band energies (10 atoms, 5×5×5 k-mesh, bands at 4 k-points): 8 s on 4 vCPUs (AMD EPYC).", "Our DFT code, r²SCAN DFPT Γ-point phonons, permittivity and Born charges with their ground state (10 atoms, 75 k-points, further k-points of its own for the field's response): 18 s on 16 vCPUs (AMD EPYC).", "pydefect, finite-size charge corrections, 18 runs: 2 to 3 s each on 4 vCPUs (AMD EPYC), summing to 51 s.", "Its runs, timed or not, include those on the perfect crystal, and any on an element, but not those behind its hull of competing phases."]}}